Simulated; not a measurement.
{"formula": "Sr2Ir2Si", "space_group": "C2/c", "property": "electric field gradients and quadrupole couplings", "method": {"name": "r²SCAN", "program": "dft", "known_error": "These runs use's own PAW data, which differ from the ground state's."}, "notes": ["The gradients are for atoms at rest. Vzz is the tensor's principal value of largest size. A coupling is the size of eQVzz/h, for the isotope's tabulated quadrupole moment Q (Stone, IAEA, INDC(NDS)-0833, 2021).", "Spin–orbit coupling is left out, which can move the gradients at and beside Ir. In our tests it moved some heavy elements' by next to nothing, and Bi's in Bi₂Se₃ by over half."], "caution": "Some of these results are doubtful; see the notes after them.", "values": {"sites": {"Sr": {"Vzz_1e21_V_per_m2": 12.2, "asymmetry": 0.9, "isotope": "87Sr", "quadrupole_coupling_size_MHz": 90.1, "highest_NQR_line_MHz": 14.0}, "Ir": {"Vzz_1e21_V_per_m2": -33.5, "asymmetry": 0.6, "Vzz_axis": "at 46° to its shortest bond (to Si)", "isotope": "191Ir", "quadrupole_coupling_size_MHz": 661, "highest_NQR_line_MHz": 350}, "Si": {"Vzz_1e21_V_per_m2": -4.24, "asymmetry": 0.7}}}, "structure": {"cell": {"a": 9.848, "b": 6.189, "c": 7.423, "beta": 100.05}, "sites": [["Sr", "8f", 0.1468, 0.1285, 0.1357], ["Ir", "8f", 0.1305, 0.36, 0.5099], ["Si", "4e", 0, 0.5555, 0.25]], "relaxed_in": "r²SCAN", "starting_structure": "a calculated one from the Open Quantum Materials Database"}, "ground_state": {"method": "r²SCAN", "program": "dft", "energy_above_hull_meV_per_atom": 9, "magnetic_order": "none"}, "notes_on_the_results": {"notes": ["By Löwdin's projections in the DFT code, Ir's d orbitals hold 8.17 electrons, and dxy + dx²−y² − (dxz + dyz)/2 − dz² is +0.20, with z along the axis of Vzz. These counts move charge from anions to cations, so they compare only between sites with like neighbours, and to about 0.03 electron. A positive imbalance makes Vzz more positive, but uneven p orbitals, which aren't counted, often outweigh it.", "The gradient at Ir is less sure than the known error says.", "At Sr and Si, a coarser mesh of k-points may change the gradient by up to a quarter, or by 0.04 × 10²¹ V/m² where it is small.", "Where the asymmetry is near 1, Vzz's sign and axis say little."]}, "run_times": {"this_property": ["r²SCAN single point with electric field gradients (10 atoms, 1,960 k-points): 62 s on 16 vCPUs (Intel Xeon).", "r²SCAN single point with electric field gradients on a coarser k-mesh as a check (10 atoms, 972 k-points): 2.6 min on 4 vCPUs (Intel Xeon).", "r²SCAN single point (10 atoms, 400 k-points): 13 s on 16 vCPUs (AMD EPYC).", "Together these used 30 vCPU-minutes."]}}